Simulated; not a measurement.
{"formula": "K2Cd(N3)4", "space_group": "C2/m", "property": "quasiparticle band gap", "method": {"name": "G₀W₀ from r²SCAN, without phonons or spin–orbit coupling, but for the values that name the coupling", "program": "dft", "known_error": "In our tests on 44 semiconductors without heavy atoms, none an oxide, G₀W₀ from r²SCAN missed the measured band gap by 0.15 eV on average, and was more often too wide."}, "notes": ["For the gap with spin–orbit coupling, each band edge is moved as the coupling moves it in r²SCAN.", "Excitons absorb light below this gap: by some tens of meV in a covalent semiconductor, by up to several tenths of an eV in an oxide, and by 1 to 4 eV where molecular ions or separate groups, such as NO₂⁻ or VO₄³⁻, hold them.", "The DFT code gives the quasiparticle levels, and our own scripts extrapolate them in plane waves and k-points and interpolate them onto a denser mesh of k-points.", "Coordinates of k are in the reciprocal axes of the conventional cell.", "The remaining notes are on the crystal's structure and ground state.", "r²SCAN makes azides too stable beside N₂. So an azide can seem stable though the real one would release energy by giving off N₂."], "values": {"band_gap_eV": 6.02, "gap_type": "indirect, but nearly direct", "valence_top_at": "near k = (1, 0.33, 0)", "conduction_bottom_at": "zone-boundary point k = (0.5, 0.5, 0)", "least_direct_gap_eV": 6.06, "least_direct_gap_at": "zone-boundary point k = (0.5, 0.5, 0)", "numerical_error_eV": 0.06, "quasiparticle_weight_at_valence_top": 0.8, "quasiparticle_weight_at_conduction_bottom": 0.82, "gap_between_the_same_states_in_r²SCAN_eV": 3.33, "gap_between_the_same_states_with_bare_exchange_eV": 11.0, "band_gap_with_spin_orbit_eV": 6.02, "least_direct_gap_with_spin_orbit_eV": 6.06}, "structure": {"cell": {"a": 14.357, "b": 3.804, "c": 8.775, "beta": 93.16}, "sites": [["K", "4i", 0.346, 0, 0.3263], ["Cd", "2a", 0, 0, 0], ["N", "4i", 0.0022, 0, 0.7345], ["N", "4i", 0.0676, 0, 0.3447], ["N", "4i", 0.1347, 0, 0.4255], ["N", "4i", 0.2541, 0, 0.851], ["N", "4i", 0.3256, 0, 0.9178], ["N", "4i", 0.3987, 0, 0.9894]], "relaxed_in": "r²SCAN", "starting_structure": "a calculated one from the Materials Project"}, "ground_state": {"method": "r²SCAN", "program": "dft", "energy_above_hull_meV_per_atom": 208, "band_gap_eV": 3.31, "magnetic_order": "none"}, "notes_on_the_results": {"notes": ["Other k-points, in another valley or along a flat band, lie so near an edge in energy that whether the gap is direct is too close to tell. Taken at face value, the valence band is 0.04 eV lower at the zone-boundary point k = (0.5, 0.5, 0) than at a point near k = (1, 0.33, 0), and the conduction band is 0.02 eV higher at the zone-boundary point k = (0.5, 0.5, −0.5) than at the zone-boundary point k = (0.5, 0.5, 0).", "On 24 k-points, with the screening and the empty bands cut off at 100 eV, G₀W₀'s gap is an unconverged 5.91 eV. Extrapolating the mesh, from 10 and 24 points, changes that by 0.00 eV. Extrapolating the basis, by runs with harder PAW files and cutoffs of up to 260 eV on a coarser mesh, and by a remainder that is fitted to higher cutoffs in small cells, changes it by +0.11 eV. The numerical error is about ±0.06 eV, mostly from the basis.", "Spin–orbit coupling changes r²SCAN's gap by under 0.02 eV."]}, "run_times": {"this_property": ["G₀W₀@r²SCAN quasiparticle energies with their ground state, 4 runs (15 atoms): from 26 s (4 k-points, 592 bands, 100 eV screening cutoff) to 64 s (10 k-points, 592 bands, 100 eV screening cutoff) on 4 vCPUs (Intel Xeon), summing to 3.2 min.", "G₀W₀@r²SCAN quasiparticle energies with their ground state, 2 runs (15 atoms): 24 s (24 k-points, 592 bands, 100 eV screening cutoff) and 79 s (4 k-points, 2,327 bands, 260 eV screening cutoff) on 16 vCPUs (Intel Xeon).", "r²SCAN single point with band energies, 2 runs (15 atoms, 40 k-points): 20 s (bands at 10 k-points) and 20 s (bands at 3 k-points) on 4 vCPUs (Intel Xeon).", "r²SCAN+SOC single point with band energies (15 atoms, 40 k-points, with a search for the band edges over many further k-points): 19 s on 16 vCPUs (Intel Xeon).", "Together these used 48 vCPU-minutes."]}}